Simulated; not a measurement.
{"formula": "In5S8", "space_group": "F-43m", "property": "Bader charges", "method": {"name": "r²SCAN, with Bader's analysis of the density", "program": "our DFT code", "known_error": "In our tests on over 100 crystals, our DFT code's and VASP's mean charges of an element differed by 0.01 e in the median, and by about 0.3 e at most, in perchlorates, where our DFT code's match a calculation with all the electrons."}, "notes": ["Sites are numbered by element in the order of the structure's list, and are given only where an element's atoms differ by 0.05 e or more.", "A Bader charge is not an oxidation state: in a salt it's usually smaller, and in an alloy it also counts how the atoms share the space.", "Our own script averages the atoms' charges, and gives any maximum of the density on a bond between two like atoms of a non-metal or metalloid to those atoms.", "Electrons between the atoms, as in an electride, count as an atom's unless the density has a maximum there."], "caution": "The crystal's structure or ground state is in some doubt; see the notes after the results.", "values": {"mean_charges_e": {"In": 1.43, "S": -0.89}, "charges_of_unlike_sites_e": {"S1": -0.96, "S2": -0.83}, "mean_basin_volumes_Å3": {"In": 16.0, "S": 28.8}}, "structure": {"cell": {"a": 10.748}, "sites": [["In", "4a", 0, 0, 0], ["In", "16e", 0.3821, 0.3821, 0.3821], ["S", "16e", 0.1341, 0.1341, 0.1341], ["S", "16e", 0.6221, 0.6221, 0.6221]], "relaxed_in": "r²SCAN", "starting_structure": "a calculated one from the Alexandria database"}, "ground_state": {"method": "r²SCAN", "program": "our DFT code", "energy_above_hull_meV_per_atom": 94, "magnetic_order": "ferromagnetic"}, "notes_on_the_results": {"notes": ["The remaining notes are on the crystal's structure and ground state.", "DFT often gives a metal weak moments that the real one lacks, so this one's may not be real."]}, "run_times": {"this_property": ["Our DFT code, r²SCAN single point with Bader charges (13 atoms, 7×7×7 k-mesh, spin-polarised): 49 s on 4 vCPUs (AMD EPYC)."]}}